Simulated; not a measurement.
{"formula": "BeCdSi2P4", "space_group": "I-4", "property": "point defect", "of": {"defect": "C on P's site"}, "method": {"name": "DD-RSH-CAM supercell at one k-point, with the atoms held where r²SCAN left them after a search in PBEsol, and corrected for its size", "program": "VASP 6.6.1, with our DFT code for the band gap and the permittivities, and pydefect 0.10.1 for the correction", "known_error": "Four deep acceptors' levels were 0.4 to 1.2 eV deeper than measured."}, "notes": ["Charges from +1 to −1 were calculated, in a supercell of 48 atoms whose images lie 10.0 Å apart. There, at one mean-value k-point, away from Γ, VASP relaxed nine defect structures with PBEsol, and then, with r²SCAN, the best at each charge that the defect held. A relaxation stops, often at its first step in the second functional, once it is predicted to gain under 4 meV more in the first or 8 meV in the second, and that gain is counted. One that runs out of steps may have up to 50 meV left. The size correction (after Kumagai and Oba) uses a static permittivity of 11.1 to 11.3 by axis.", "Only the nearest neighbours are listed, so longer bonds may be left out.", "The remaining notes are on the crystal's structure and ground state.", "The gap in r²SCAN is typically 20 to 30% too narrow, by our tests."], "caution": "Some of these results are doubtful; see the notes after them.", "values": {"host_band_gap_eV": 2.09, "stable_charges": [1, -1], "further_charges_may_be_stable": true, "transition_levels": [{"charges": "+1/-1", "above_valence_band_eV": 0.13, "below_conduction_band_eV": 1.95}]}, "structure": {"cell": {"a": 5.376, "c": 10.466}, "sites": [["Be", "2a", 0, 0, 0], ["Cd", "2c", 0, 0.5, 0.25], ["Si", "2b", 0, 0, 0.5], ["Si", "2d", 0, 0.5, 0.75], ["P", "8g", 0.2257, 0.2668, 0.8856]], "relaxed_in": "r²SCAN", "starting_structure": "a calculated one from the Open Quantum Materials Database"}, "ground_state": {"method": "r²SCAN", "program": "our DFT code", "energy_above_hull_meV_per_atom": 48, "magnetic_order": "none"}, "notes_on_the_results": {"notes": ["VASP then ran DD-RSH-CAM on three of the defect's structures and on the perfect cell, with the atoms held. Those are the states that were stable in r²SCAN or might become so, and the hybrid hasn't tested any other charge. The valence-band top is the perfect cell's highest level, moved by r²SCAN's step from its k-point to the true top, and the gap of 2.1 eV is DD-RSH-CAM's by our DFT code. DD-RSH-CAM's share of exact exchange falls from 100% at short range to 11% at long range, which is the inverse of the crystal's electronic permittivity, and is half way between at 0.4 Å.", "As the Fermi level rises through the gap, the defect's charge goes from +1 to −1. (+1/−1) lies 0.13 eV above the valence-band top and 1.95 eV below the conduction-band bottom. It takes more than one electron at once, but there the charge 0 lies 0.08 eV higher by a hydrogen-like estimate, so near that a negative U isn't shown.", "Counting from the valence-band top, the study from r²SCAN's energies, in HSE06's gap of 2.1 eV, has (+1/0) at 0.02 eV; (0/−1) shallow, about 0.051 eV from the valence-band top by a hydrogen-like model. That puts (+1/0) 2.04 eV below HSE06's conduction-band bottom.", "At a charge of −1, it has 2 Si at 1.87 Å, 1 Be at 1.87 Å and 1 Cd at 2.28 Å, where P had 1 Be at 2.23 Å, 2 Si at 2.25 to 2.28 Å and 1 Cd at 2.50 Å. At a charge of +1, it has 2 Si at 1.93 to 1.97 Å, 1 Be at 1.96 Å and 1 P at 1.98 Å, where P had 1 Be at 2.23 Å, 2 Si at 2.25 to 2.28 Å and 1 Cd at 2.50 Å (of which 1 Cd is now 3.45 Å away), and lies 0.8 Å off the site, and one P atom has moved 0.8 Å towards the defect's site.", "In DD-RSH-CAM some of the charge is in a band at a charge of 0, so that state is left out.", "These further numbers aren't settled. A state at a charge of 0 isn't counted, since some of the charge is in a band. If it is counted, then by DD-RSH-CAM's own states, at +1, 0 and −1, (0/−1) lies 0.34 eV above the valence-band top. The energy of so spread a hole depends on the cell. At its one k-point, the perfect crystal's highest filled level lies 0.12 eV below the valence-band top, and the hole gains up to 0.21 eV by exchange with itself.", "A charge of 0 came out stable in r²SCAN, and here its energy is only an estimate, so the level that skips it may be false."]}, "run_times": {"this_property": ["Our DFT code, r²SCAN DFPT permittivity and Born charges with their ground state (8 atoms, 5×5×5 k-mesh, further k-points of its own for the field's response): 13 s on 16 vCPUs (AMD EPYC).", "Our DFT code, RPA@r²SCAN dielectric matrix at one q-point with its ground state (8 atoms, 4 k-points, 631 empty bands, 150 eV screening cutoff): 9 s on 16 vCPUs (AMD EPYC).", "Our DFT code, DD-RSH-CAM single point (8 atoms, 75 k-points): 23 s on 16 vCPUs (AMD EPYC).", "Our DFT code, DD-RSH-CAM's screened stand-in single point with band energies (8 atoms, 75 k-points, bands at 3 k-points): 65 s on 16 vCPUs (Intel Xeon).", "Our DFT code, r²SCAN single point (8 atoms, 75 k-points): 6 s on 4 vCPUs (Intel Xeon Platinum 8488C).", "Our DFT code, HSE06 single point with band energies (8 atoms, 75 k-points, bands at 3 k-points): 46 s on 16 vCPUs (AMD EPYC).", "Our DFT code, r²SCAN single point with band energies (8 atoms, 128 k-points, bands at 4 k-points): 6 s on 4 vCPUs (AMD EPYC).", "Our DFT code, r²SCAN DFPT Γ-point phonons, permittivity and Born charges with their ground state (8 atoms, 5×5×5 k-mesh, further k-points of its own for the field's response): 25 s on 16 vCPUs (AMD EPYC).", "pydefect, finite-size charge corrections, 10 runs: 2 to 3 s each on 4 vCPUs (AMD EPYC), summing to 22 s.", "Its runs, timed or not, include those on the perfect crystal, and the semilocal search for the defect's structures."]}}